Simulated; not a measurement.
{"reaction": "Sn(NEt2)4 + HF → SnF(NEt2)3 + HNEt2", "what": "Exchange of NEt2 in tetrakis(diethylamido)tin with HF, in the gas", "ligands": {"NEt2": "diethylamido"}, "about": "Each species is calculated as one uncharged molecule in vacuum, in its lowest form found, whatever its form in a real solid, liquid or vapour. Molecules are chosen to fill series, and some have never been made.", "series": ["Exchange of NEt2 in M(NEt2)4 with HF, in the gas", "Exchange of X in SnX4 with HF, in the gas", "Exchange of NEt2 in Sn(NEt2)4 with a co-reactant, in the gas"], "method": {"program": "The DFT code, in Gaussian basis sets, with all electrons and scalar relativity (X2C).", "structures": "Shapes, conformers and spins were searched with the learned potential OrbMol-v2. The lowest few of each spin were then relaxed in PBE0-D3(BJ), which also gave the harmonic vibrations. That used x2c-TZVPPall on C and H, and the energies' basis on other atoms.", "energies": "Single points on those structures, each with a search for lower electronic states, in x2c-TZVPPall (quadruple zeta from K on) with added diffuse functions, and with no counterpoise correction. Open shells are unrestricted, and so is a singlet where that lowers it. Each species has the spin that is lowest in ωB97M-V, which is the main method. ωB97M(2) is a double hybrid.", "thermal_terms": "An ideal gas at 1 bar, of rigid rotors with PBE0-D3(BJ)'s unscaled harmonic vibrations. The entropy of modes under about 100 cm⁻¹ is damped by Grimme's formula. Only one conformer counts, so entropies and free energies of floppy molecules are rough. All the methods share these terms, and the spin–orbit shift.", "charges_and_bond_orders": "Intrinsic charges and spin populations come from the DFT code's own form of intrinsic atomic orbitals, and bond orders are Wiberg–Mayer indices in similar orbitals.", "spin_orbit_coupling": "Its shift is that of self-consistent two-component PBE0, in a triple-zeta basis with spin–orbit core potentials on heavy atoms. A light degenerate radical has its first-order lowering instead, and a free F, Cl or Br atom has its hydride's shift plus that lowering (an atom's from the DFT code's built-in PBE atom)."}, "check_against_measurements": "This reaction counts as unchecked, as the check had too few cases like it. On 30 measured exchange enthalpies (nearly all the mean, per ligand, of replacing all of a centre's halides, methyls or hydrides with HF or water), ωB97M-V is off by a mean of 5 kJ/mol (11%), and passes the marks that were set beforehand.", "check_of_the_search": "Of 139 random reactions that were searched again, with 2.5 times the effort and other random starts, 0 of 263 species and 2 of 32 saddles came out over 4 kJ/mol lower. The largest fall in a barrier was 41 kJ/mol (13%). The reaction enthalpies moved by a mean of 0.1 kJ/mol (0.04%). That leaves out 1 whose repeat hadn't ended.", "products_less_reactants": {"enthalpy_at_298_K_kJ_per_mol": {"ωB97M-V": -75.9, "PBE0-D3(BJ)": -75.8, "r²SCAN-D4": -88.4, "ωB97M(2)": -75.9}, "agreement": "The 4 values agree on its sign. They span 13 kJ/mol, or 17% of ωB97M-V's.", "its_parts_kJ_per_mol": {"ωB97M-V electronic energy": -79.7, "spin–orbit shift": 0.1, "PBE0-D3(BJ) zero-point energy": 6.2, "heating to 298 K": -2.6}, "PBE0-D3(BJ)_entropy_at_298_K_J_per_mol_K": 69, "ωB97M-V_Gibbs_energy_at_1_bar_kJ_per_mol": {"298 K": -97, "500 K": -110, "700 K": -122}, "D3(BJ)_dispersion's_part_of_PBE0's_value_kJ_per_mol": 34.0}, "barrier": {"path": "One step, in the reactant's spin, in which one molecule of the co-reactant binds to the centre, and passes a hydrogen to the leaving ligand's donor atom. No other mechanism was searched, and one may be faster. Any complex of the two reactants isn't calculated here. Where a Lewis acid meets a base such as NH3 or H2O, the barrier from their complex can be higher by 100 kJ/mol or more.", "search": "It's the lowest found in 48 tries with the learned potential OrbMol-v2, refined in PBE0-D3(BJ). Only the potential's own saddle, which lies close by, was followed downhill to both sides.", "check_against_measurements": "This kind of step is unchecked, as the check had no such case. A check on 9 measured activation energies (of β-hydride elimination from alkyls of B, Al and Ga, and of the decay of SiH4, Si2H6 and GeH4) missed its marks, as only 5 gave a saddle in PBE0. With ωB97M-V added for such saddles, 9 of the same cases give one, and ωB97M-V is off by a mean of 10 kJ/mol (6.3%), and most on Si2H6, whose saddle lies under its products. Its changes between like molecules are 83% off, and too few are clear for a verdict.", "notes": ["The saddle lies below the separate reactants, which first bind to each other."], "from_the_separate_reactants_to_the_saddle_without_tunnelling": {"enthalpy_at_298_K_kJ_per_mol": {"ωB97M-V": -53.0, "PBE0-D3(BJ)": -55.3, "r²SCAN-D4": -66.1, "ωB97M(2)": -50.2}, "agreement": "The 4 values agree on its sign. They span 16 kJ/mol, or 30% of ωB97M-V's.", "its_parts_kJ_per_mol": {"ωB97M-V electronic energy": -52.5, "spin–orbit shift": 0.0, "PBE0-D3(BJ) zero-point energy": 6.0, "heating to 298 K": -6.5}, "PBE0-D3(BJ)_entropy_at_298_K_J_per_mol_K": -162, "ωB97M-V_Gibbs_energy_at_1_bar_kJ_per_mol": {"298 K": -5, "500 K": 28, "700 K": 60}, "D3(BJ)_dispersion's_part_of_PBE0's_value_kJ_per_mol": -12.1}, "saddle_in_PBE0-D3(BJ)": {"imaginary_wavenumber_cm⁻¹": 216, "breaking": [{"bond": "F–H", "length_Å": 1.158, "order": 0.36}, {"bond": "Sn–N", "length_Å": 2.157, "order": 0.57}], "forming": [{"bond": "N–H", "length_Å": 1.244, "order": 0.46}, {"bond": "Sn–F", "length_Å": 2.741, "order": 0.07}], "moving_hydrogen's_intrinsic_charge_e": 0.37, "centre's_intrinsic_charge_e": 1.46, "atoms_Å": "Sn 0.000 0.000 0.000; C 0.794 0.428 -3.596; C -0.323 -0.391 -2.966; N -0.908 0.201 -1.777; C -1.805 1.316 -2.006; C -3.166 0.894 -2.540; H 1.173 -0.062 -4.496; H 1.627 0.545 -2.900; H 0.454 1.425 -3.881; H -1.118 -0.548 -3.706; H 0.037 -1.388 -2.707; H -1.363 2.044 -2.703; H -1.943 1.855 -1.065; H -3.080 0.355 -3.485; H -3.794 1.770 -2.717; H -3.679 0.244 -1.830; C 3.177 -2.475 -0.134; C 2.692 -1.211 -0.823; N 1.990 -0.267 0.028; C 2.721 0.230 1.175; C 3.969 1.019 0.809; H 3.716 -3.101 -0.849; H 3.859 -2.261 0.692; H 2.328 -3.048 0.238; H 2.027 -1.502 -1.634; H 3.547 -0.702 -1.290; H 2.055 0.879 1.750; H 3.006 -0.584 1.858; H 4.705 0.395 0.299; H 4.442 1.414 1.710; H 3.723 1.856 0.153; C 0.406 -1.896 2.765; C -1.026 -1.985 2.293; N -1.199 -1.544 0.911; C -2.601 -1.551 0.480; C -3.451 -0.426 1.033; H 0.499 -2.325 3.764; H 0.743 -0.859 2.824; H 1.078 -2.434 2.096; H -1.368 -3.026 2.350; H -1.672 -1.412 2.965; H -2.596 -1.508 -0.610; H -3.028 -2.521 0.761; H -3.498 -0.437 2.123; H -3.062 0.546 0.721; H -4.473 -0.512 0.660; C 0.913 3.059 -0.561; C 0.408 2.892 0.856; N -0.379 1.692 1.073; C -0.851 1.582 2.437; C -1.933 2.588 2.801; H 1.492 3.980 -0.641; H 0.089 3.117 -1.272; H 1.567 2.235 -0.858; H 1.267 2.927 1.550; H -0.206 3.766 1.103; H -1.257 0.582 2.590; H -0.016 1.687 3.153; H -2.290 2.408 3.817; H -2.780 2.503 2.118; H -1.569 3.616 2.761; F 0.071 -2.631 -0.765; H -0.596 -2.286 0.116"}}, "rates": {"method": "Transition-state theory for this one path, with no tunnelling or recrossing, for a free precursor molecule in 100 Pa of the co-reactant. It's capped where the step or its reverse would outrun the collisions of hard spheres 5 Å across. Where the two bind by over about 90 kJ/mol, most of the precursor can be held as their complex, and reacts more slowly than this. It's the forward rate alone, in the high-pressure limit, so a small molecule at a reactor's pressure can be far slower, and a surface far faster. The rates aren't checked against measurements, and an error of 10 kJ/mol changes one 8-fold at 300 °C. The methods share their entropies, whose error can be tenfold too, and isn't in the spread.", "200 °C": "In every method it's at the cap that the reactants' meeting sets, 10^6.9 per s, so the energies don't limit it.", "300 °C": {"log10_of_the_rate_per_s": {"ωB97M-V": 6.5, "PBE0-D3(BJ)": 6.7, "r²SCAN-D4": 6.9, "ωB97M(2)": 6.2}, "spread_across_methods_in_powers_of_ten": 0.7, "at the cap that the reactants' meeting sets": ["r²SCAN-D4"], "in_ωB97M-V": {"set_by": "the saddle", "ΔH_kJ_per_mol": -55, "log10_of_the_prefactor_of_exp(−ΔH/RT)_per_s": 1.5}}, "400 °C": {"log10_of_the_rate_per_s": {"ωB97M-V": 5.8, "PBE0-D3(BJ)": 6.0, "r²SCAN-D4": 6.8, "ωB97M(2)": 5.6}, "spread_across_methods_in_powers_of_ten": 1.2, "in_ωB97M-V": {"set_by": "the saddle", "ΔH_kJ_per_mol": -55, "log10_of_the_prefactor_of_exp(−ΔH/RT)_per_s": 1.5}}}, "species": [{"species": "Sn(NEt2)4", "name": "tetrakis(diethylamido)tin", "formula": "C16H40N4Sn", "spin": "singlet", "starts_relaxed": {"by the learned potential": 68, "by DFT, until clearly higher": 2}, "in_PBE0-D3(BJ)": {"bonds_to_the_centre": [{"ligand": "NEt2", "count": 3, "distances_Å": {"Sn–N": 2.021}, "bond_order": 0.8, "relaxed_force_constant_N_per_m": 277, "ligand's_intrinsic_charge_e": -0.36}, {"ligand": "NEt2", "count": 1, "distances_Å": {"Sn–N": 2.047}, "bond_order": 0.76, "relaxed_force_constant_N_per_m": 237, "ligand's_intrinsic_charge_e": -0.35}], "angles_degrees": {"N–Sn–N": [103, 106, 109, 114, 116]}, "centre's_charge_e": {"intrinsic": 1.44, "Bader": 2.17}, "dipole_moment_D": 0.48, "highest_filled_level_eV": -5.66, "orbital_gap_eV": 5.44, "zero_point_energy_kJ_per_mol": 1459.1, "entropy_at_298_K_J_per_mol_K": 787, "strongest_harmonic_infrared_bands_[cm⁻¹,km/mol]": [[1046, 140], [1238, 170], [2948, 169], [3115, 162], [3122, 192]], "atoms_Å": "Sn 0.000 0.000 0.000; C 0.001 1.884 -3.501; C 0.044 0.453 -2.985; N -0.808 0.178 -1.844; C -2.204 0.529 -1.992; C -2.910 -0.237 -3.099; H 0.720 2.011 -4.313; H 0.250 2.595 -2.711; H -0.983 2.149 -3.892; H -0.206 -0.227 -3.812; H 1.071 0.212 -2.700; H -2.340 1.608 -2.164; H -2.714 0.319 -1.048; H -2.491 -0.004 -4.080; H -3.971 0.021 -3.124; H -2.819 -1.314 -2.945; C 1.844 -3.182 -0.256; C 1.970 -1.922 -1.103; N 1.871 -0.664 -0.385; C 2.956 -0.370 0.529; C 4.256 -0.018 -0.179; H 1.939 -4.073 -0.881; H 2.620 -3.235 0.510; H 0.872 -3.213 0.241; H 1.189 -1.937 -1.870; H 2.920 -1.950 -1.653; H 2.656 0.473 1.156; H 3.146 -1.202 1.223; H 4.624 -0.847 -0.787; H 5.033 0.224 0.549; H 4.115 0.843 -0.835; C 0.415 -1.337 2.908; C -0.976 -1.643 2.391; N -1.145 -1.341 0.990; C -2.193 -2.079 0.328; C -3.603 -1.741 0.795; H 0.480 -1.547 3.977; H 0.680 -0.283 2.772; H 1.164 -1.940 2.393; H -1.172 -2.716 2.535; H -1.715 -1.121 3.020; H -2.114 -1.911 -0.749; H -2.027 -3.158 0.478; H -3.732 -1.956 1.857; H -3.823 -0.682 0.643; H -4.343 -2.326 0.244; C 1.825 2.867 -0.292; C 0.456 2.939 0.351; N 0.113 1.733 1.084; C -0.937 1.947 2.064; C -2.298 2.352 1.514; H 2.028 3.777 -0.861; H 1.905 2.023 -0.982; H 2.602 2.750 0.464; H 0.444 3.772 1.067; H -0.288 3.198 -0.419; H -1.057 1.039 2.659; H -0.590 2.723 2.761; H -3.009 2.512 2.328; H -2.702 1.571 0.867; H -2.242 3.275 0.935"}}, {"species": "HF", "name": "hydrogen fluoride", "formula": "HF", "smiles": "F", "spin": "singlet"}, {"species": "SnF(NEt2)3", "name": "tris(diethylamido)fluorotin", "formula": "C12H30FN3Sn", "spin": "singlet", "starts_relaxed": {"by the learned potential": 60, "by DFT, until clearly higher": 2}, "in_PBE0-D3(BJ)": {"bonds_to_the_centre": [{"ligand": "F", "count": 1, "distances_Å": {"Sn–F": 1.939}, "bond_order": 0.54, "relaxed_force_constant_N_per_m": 320, "ligand's_intrinsic_charge_e": -0.61}, {"ligand": "NEt2", "count": 3, "distances_Å": {"Sn–N": 2.009}, "bond_order": 0.81, "relaxed_force_constant_N_per_m": 278, "ligand's_intrinsic_charge_e": -0.33}], "angles_degrees": {"F–Sn–N": [107], "N–Sn–N": [110, 111, 114]}, "centre's_charge_e": {"intrinsic": 1.59, "Bader": 2.29}, "dipole_moment_D": 2.35, "highest_filled_level_eV": -5.99, "orbital_gap_eV": 5.74, "zero_point_energy_kJ_per_mol": 1097.6, "entropy_at_298_K_J_per_mol_K": 697, "strongest_harmonic_infrared_bands_[cm⁻¹,km/mol]": [[1202, 164], [1233, 105], [2960, 309], [2986, 238], [3115, 169]], "atoms_Å": "Sn 0.000 0.000 0.000; F 0.479 1.397 1.256; C 1.461 -2.758 -2.202; C 1.923 -1.355 -1.832; N 1.698 -0.972 -0.455; C 2.493 -1.685 0.519; C 2.322 -1.147 1.923; H 1.979 -3.522 -1.620; H 1.651 -2.961 -3.258; H 0.388 -2.872 -2.024; H 2.997 -1.262 -2.049; H 1.419 -0.635 -2.483; H 3.549 -1.597 0.226; H 2.269 -2.763 0.524; H 2.969 -1.685 2.617; H 1.294 -1.277 2.278; H 2.560 -0.084 1.972; C 1.124 2.471 -1.706; C -0.038 1.829 -2.432; N -0.778 0.901 -1.606; C -1.985 0.373 -2.204; C -1.768 -0.555 -3.392; H 0.790 2.996 -0.811; H 1.865 1.725 -1.401; H 1.631 3.182 -2.360; H -0.732 2.613 -2.769; H 0.340 1.347 -3.348; H -2.545 -0.167 -1.437; H -2.617 1.217 -2.517; H -2.726 -0.899 -3.789; H -1.234 -0.058 -4.204; H -1.190 -1.433 -3.097; C -2.773 0.786 1.537; C -2.306 -0.615 1.867; N -1.388 -1.156 0.884; C -1.059 -2.554 1.087; C -2.142 -3.499 0.592; H -1.939 1.494 1.522; H -3.479 1.136 2.292; H -3.271 0.816 0.567; H -3.182 -1.272 1.922; H -1.854 -0.622 2.873; H -0.857 -2.752 2.151; H -0.130 -2.784 0.556; H -2.305 -3.364 -0.479; H -3.092 -3.327 1.101; H -1.855 -4.539 0.769"}}, {"species": "HNEt2", "name": "diethylamine", "formula": "C4H11N", "smiles": "CCNCC", "spin": "singlet"}], "run_times": ["search over shapes, conformers and spins, with the learned potential OrbMol-v2, 4 runs (2 to 61 atoms): 10 to 1,665 s each on 4 vCPUs (AMD EPYC).", "PBE0-D3(BJ) relaxations and vibrations, in the DFT code (61 atoms): 1,316 s on 32 vCPUs (Intel Xeon).", "single points in four functionals, with PBE0's charges and bond orders, in the DFT code, 2 runs (61 to 63 atoms): 412 to 449 s each on 32 vCPUs (AMD EPYC).", "PBE0-D3(BJ) relaxations and vibrations, in the DFT code, 2 runs (2 to 16 atoms): 4 to 40 s each on 4 vCPUs (AMD EPYC).", "single points in four functionals, with PBE0's charges and bond orders, in the DFT code, 2 runs (2 to 16 atoms): 9 to 66 s each on 4 vCPUs (AMD EPYC).", "PBE0-D3(BJ) relaxations and vibrations, in the DFT code (47 atoms): 1,137 s on 16 vCPUs (AMD EPYC).", "single points in four functionals, with PBE0's charges and bond orders, in the DFT code (47 atoms): 522 s on 16 vCPUs (AMD EPYC).", "PBE0 single points without and with spin–orbit coupling, in the DFT code, 2 runs (61 to 63 atoms): 38 to 45 s each on 32 vCPUs (AMD EPYC).", "PBE0 single points without and with spin–orbit coupling, in the DFT code, 2 runs (2 to 16 atoms): 3 to 6 s each on 4 vCPUs (AMD EPYC).", "PBE0 single points without and with spin–orbit coupling, in the DFT code (47 atoms): 38 s on 16 vCPUs (AMD EPYC).", "search for the saddle point, with the learned potential OrbMol-v2 (63 atoms): 5,317 s on 4 vCPUs (AMD EPYC).", "PBE0-D3(BJ) saddle search and vibrations, in the DFT code (63 atoms): 896 s on 32 vCPUs (AMD EPYC)."]}